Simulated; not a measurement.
{"formula": "Sc4TeSe3", "space_group": "Pmmm", "property": "electric field gradients and quadrupole couplings", "method": {"name": "r²SCAN", "program": "dft", "known_error": "In our tests on 74 crystals, 83 quadrupole couplings of various elements lay typically 10% from the measured ones, and within 25% four times in five, though small ones can be far off."}, "notes": ["The gradients are for atoms at rest. Vzz is the tensor's principal value of largest size. A coupling is the size of eQVzz/h, for the isotope's tabulated quadrupole moment Q (Stone, IAEA, INDC(NDS)-0833, 2021). A site's number counts its element's sites in the structure's order.", "Spin–orbit coupling is left out, which can move the gradients at and beside Te. In our tests it moved some heavy elements' by next to nothing, and Bi's in Bi₂Se₃ by over half."], "caution": "Some of these results are doubtful; see the notes after them.", "structure": {"cell": {"a": 3.934, "b": 5.59, "c": 7.893}, "sites": [["Sc", "1a", 0, 0, 0], ["Sc", "1c", 0, 0, 0.5], ["Sc", "2t", 0.5, 0.5, 0.277], ["Te", "1e", 0, 0.5, 0], ["Se", "1g", 0, 0.5, 0.5], ["Se", "2s", 0.5, 0, 0.2516]], "relaxed_in": "r²SCAN", "starting_structure": "a calculated one from the Alexandria database"}, "values": {"sites": {"Sc1": {"Vzz_1e21_V_per_m2": -1.48, "asymmetry": 0.15, "Vzz_axis": "along b (towards a neighbouring Te)", "isotope": "45Sc", "quadrupole_coupling_size_MHz": 7.85, "highest_NQR_line_MHz": 1.68}, "Sc2": {"Vzz_1e21_V_per_m2": -0.35, "asymmetry": 0.99, "isotope": "45Sc", "quadrupole_coupling_size_MHz": 1.89, "highest_NQR_line_MHz": 0.362}, "Sc3": {"Vzz_1e21_V_per_m2": 1.39, "asymmetry": 0.15, "Vzz_axis": "along b (towards a neighbouring Se)", "isotope": "45Sc", "quadrupole_coupling_size_MHz": 7.4, "highest_NQR_line_MHz": 1.58}, "Te": {"Vzz_1e21_V_per_m2": -4.19, "asymmetry": 0.93}, "Se1": {"Vzz_1e21_V_per_m2": 3.95, "asymmetry": 0.4}, "Se2": {"Vzz_1e21_V_per_m2": -0.21, "asymmetry": 0.97}}}, "ground_state": {"method": "r²SCAN", "program": "dft", "energy_above_hull_meV_per_atom": 82, "magnetic_order": "none"}, "notes_on_the_results": {"notes": ["At Sc2, a coarser mesh of k-points changes the gradient by 9%.", "At Te, Se1 and Se2, a coarser mesh of k-points may change the gradient by up to a quarter, or by 0.04 × 10²¹ V/m² where it is small.", "Where the asymmetry is near 1, Vzz's sign and axis say little."]}, "run_times": {"this_property": ["r²SCAN single point with electric field gradients, 2 runs (8 atoms): 12 s (1,056 k-points) and 21 s (2,310 k-points) on 16 vCPUs (AMD EPYC)."]}}